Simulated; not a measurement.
{"formula": "LiGd4CuO8", "space_group": "Cmmm", "property": "band gap", "method": {"name": "HSE06, without phonons or spin–orbit coupling", "program": "dft", "known_error": "In our one test on a compound with trivalent Cu, Ag or Au, the mixed-valent AgO, HSE06's gap was a few tenths of an eV narrower than the measured one, though it often overstates other metals' gaps between d levels."}, "notes": ["HSE06's band edges were sought on its k-mesh, at points where the ground state's bands lie at or near their edges, and where its own levels pointed to a narrower gap. So a place that symmetry doesn't fix is usually taken from those bands, and is only rough.", "HSE06 with spin–orbit coupling isn't set up here for magnets.", "Coordinates of k are in the reciprocal axes of the conventional cell.", "The remaining notes are on the crystal's structure and ground state.", "r²SCAN can choose the wrong magnetic order, or give one to a crystal that really has none."], "values": {"band_gap_eV": 1.94, "gap_type": "indirect", "valence_top_at": "Γ", "conduction_bottom_at": "zone-boundary point k = (0.5, 0.5, 0.5)", "least_direct_gap_eV": 2.33, "least_direct_gap_at": "near k = (0.53, 0, 0.47)", "band_gap_with_spin_orbit_eV": null}, "structure": {"cell": {"a": 5.479, "b": 11.816, "c": 5.479}, "sites": [["Li", "2a", 0, 0, 0], ["Gd", "4i", 0, 0.3511, 0], ["Gd", "4j", 0, 0.1494, 0.5], ["Cu", "2c", 0.5, 0, 0.5], ["O", "8m", 0.25, 0.25, 0.2491], ["O", "8o", 0.2617, 0, 0.262]], "relaxed_in": "r²SCAN", "starting_structure": "a calculated one, made by putting other elements into a structure from the Materials Project or the Crystallography Open Database and relaxing it with the learned potential PET-OMat"}, "ground_state": {"method": "r²SCAN", "program": "dft", "energy_above_hull_meV_per_atom": 11, "band_gap_eV": 0.64, "magnetic_order": "antiferromagnetic"}, "notes_on_the_results": {"notes": ["In hindsight, the test on AgO probably shows no error of HSE06's."]}, "run_times": {"this_property": ["HSE06 single point with band energies (14 atoms, 36 k-points, bands at 7 k-points, spin-polarised): 54 s on 16 vCPUs (AMD EPYC)."]}}